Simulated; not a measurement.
{"formula": "Ba3Po2Se", "space_group": "P-3m1", "property": "spin–orbit splittings at the band edges", "method": {"name": "r²SCAN with spin–orbit coupling", "program": "dft", "known_error": "In our tests on 11 semiconductors with no atom heavier than tellurium, r²SCAN's split-off energies were typically 5% under the measured ones (in Carrier and Wei, arXiv:cond-mat/0403409), while its gaps are usually too narrow, and its spin splittings have had only one test against measurement (Sakano et al., arXiv:1205.3005)."}, "notes": ["The bands, and so the gap, were made self-consistent with spin–orbit coupling, with no atom moved.", "The crystal has an inversion, which with time reversal keeps every level twofold, so no band's spins are split.", "The remaining notes are on the crystal's structure and ground state.", "Nearly all the compounds of Po from which the hull is built are copies of like elements' compounds, so a missing competing phase is likelier than usual.", "Without spin–orbit coupling, the gap in r²SCAN+rVV10 of a compound of Pb, Bi or Po can be far wider than the real one, as it is in PbTe and Bi₂Te₃.", "With spin–orbit coupling a gap in r²SCAN+rVV10 is usually too narrow, so it needn't be nearer the real one than the gap without."], "values": {"r²SCAN_gap_without_the_coupling_eV": 1.75, "r²SCAN_gap_with_the_coupling_eV": 1.09, "valence_top_at": "Γ", "conduction_bottom_at": "M", "valence_spin_splitting_meV": 0, "valence_spin_splitting_coefficient_α_eV_Å": 0, "conduction_spin_splitting_meV": 0, "conduction_spin_splitting_coefficient_α_eV_Å": 0}, "structure": {"cell": {"a": 4.916, "c": 12.101}, "sites": [["Ba", "1a", 0, 0, 0], ["Ba", "2d", "1/3", "2/3", 0.3506], ["Po", "2d", "1/3", "2/3", 0.8249], ["Se", "1b", 0, 0, 0.5]], "relaxed_in": "r²SCAN+rVV10", "starting_structure": "a guess, made by putting other elements into another crystal's structure, with its cell estimated from like compounds, by learned potentials and a fit to DFT's volumes"}, "ground_state": {"method": "r²SCAN+rVV10", "program": "dft", "energy_above_hull_meV_per_atom": 19, "magnetic_order": "none"}, "notes_on_the_results": {"notes": ["Without the coupling, the valence edge at Γ has three levels within 215 meV. With it, the second pair of levels there lies 220 meV lower than the first, and the third 795 meV lower. The closest fit to one threefold level has a split-off energy of 662 meV. That doesn't count as a value, since without the coupling another level lies 619 meV lower, and the coupling here may be strong enough to mingle the two.", "Without the coupling, the conduction edge isn't a threefold level that lies clear of the other bands, so it gets no split-off energy."]}, "run_times": {"this_property": ["r²SCAN single point, 2 runs (6 atoms): 5 s (50 k-points) and 8 s (144 k-points) on 4 vCPUs (Intel Xeon).", "r²SCAN single point with band energies, 2 runs (6 atoms, 50 k-points): 9 s (bands at 20 k-points) and 18 s (bands at 51 k-points) on 4 vCPUs (Intel Xeon).", "r²SCAN+SOC single point with band energies (6 atoms, 50 k-points, with a search for the band edges over many further k-points): 2.1 min on 16 vCPUs (Intel Xeon).", "Together these used 36 vCPU-minutes."]}}